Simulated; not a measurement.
{"formula": "CuAl2", "space_group": "Fm-3m", "property": "surface energy and work function", "of": {"face": "(1 0 0)", "terminations": ["2 Al, with Cu at 1.43 Å beneath it as cut", "Cu, with 2 Al at 1.43 Å beneath it as cut"]}, "method": {"name": "r²SCAN on a slab", "program": "dft", "known_error": "In our r²SCAN tests, work functions were 0.2 eV too low on average and up to 0.7 (37 faces of 16 crystals), and five elements' mean surface energies within 21% of measurement; compounds' are untested."}, "notes": ["The surface stress is rough: in our test on one face of a metal, it went from 0.8 to 1.9 N/m with the mesh and the thickness.", "The cut breaks 24.3 Cu–Al (2.48 Å) and 12.2 Al–Al (2.87 Å) bonds per nm², for the two new faces together.", "The slab's two sides differ, so its energy and stress are their means, and any pair of numbers is in the order of the terminations.", "The slab is bare and stoichiometric. A learned potential (PET-OMat) chose its cut and starting positions, from which r²SCAN relaxed it, with its middle held. A reconstruction may have been missed, and no other thickness was tried."], "caution": "The crystal's structure or ground state is in some doubt; see the notes after the results.", "values": {"mean_surface_energy_J_per_m2": 1.76, "work_function_eV": [4.24, 4.03], "mean_tensile_surface_stress_averaged_over_directions_N_per_m": 0.6, "outer_atoms_move_out_from_slab_middle_A": [{"Al": -0.03}, {"Cu": -0.1}]}, "structure": {"cell": {"a": 5.735}, "sites": [["Cu", "4a", 0, 0, 0], ["Al", "8c", 0.25, 0.25, 0.25]], "relaxed_in": "r²SCAN", "starting_structure": "a calculated one from the Materials Project", "slab": {"atoms": 15, "thickness_A": 14.3, "surface_cell": {"a": 4.05, "b": 4.05, "gamma": 90.0}}}, "ground_state": {"method": "r²SCAN", "program": "dft", "energy_above_hull_meV_per_atom": 0, "magnetic_order": "none"}, "notes_on_the_results": {"notes": ["Another cut of this face gives 1.73 J/m².", "The remaining notes are on the crystal's structure and ground state.", "Learned potentials relaxed some other structures of this formula and put them higher, and DFT didn't calculate them, so one may still be lower."]}, "run_times": {"this_property": ["The learned potential PET-OMat, first guess at the structure, which DFT may not use (3 atoms): 8 s on 4 vCPUs (Intel Xeon).", "The learned potential PET-OMat, screening and relaxations of candidate slabs, 3 runs (at most 112 atoms): from 35 s (1 face) to 74 s (7 faces) on 16 vCPUs (AMD EPYC), summing to 2.4 min.", "r²SCAN relaxation in a fixed cell, 4 runs (cell with vacuum): from 8 s (15 atoms, 81 k-points, 4 steps) to 28 s (30 atoms, 49 k-points, 4 steps) on 16 vCPUs (AMD EPYC), summing to 69 s.", "r²SCAN single point, 6 runs: from 19 s (3 atoms, 4,508 k-points) to 59 s (3 atoms, 4,480 k-points) on 4 vCPUs, summing to 3.8 min.", "r²SCAN single point, 2 runs (cell with vacuum): 23 s (24 atoms, 140 k-points) and 41 s (30 atoms, 100 k-points) on 16 vCPUs (AMD EPYC).", "Together these used 90 vCPU-minutes.", "These runs were for 4 cuts of its faces together."]}}